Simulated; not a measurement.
{"formula": "Ca4Ni3(CN)2C", "space_group": "C2/m", "property": "surface energy and work function", "of": {"face": "(0 0 1)", "termination": "Ca, with N at 0.22 Å beneath it as cut"}, "method": {"name": "r²SCAN on a slab", "program": "dft", "known_error": "In our r²SCAN tests, work functions were 0.2 eV too low on average and up to 0.7 (37 faces of 16 crystals), and five elements' mean surface energies within 21% of measurement; compounds' are untested."}, "notes": ["The surface stress is rough: in our test on one face of a metal, it went from 0.8 to 1.9 N/m with the mesh and the thickness.", "The cut breaks 18.9 Ca–N (2.57 Å) bonds per nm², besides 18.9 Ca–C (3.04 Å) contacts, for the two new faces together.", "The slab is bare and stoichiometric. A learned potential (PET-OMat) chose its cut and starting positions, from which r²SCAN relaxed it. A reconstruction may have been missed, and no other thickness was tried."], "structure": {"cell": {"a": 11.462, "b": 3.695, "c": 9.014, "beta": 111.34}, "sites": [["Ca", "4i", 0.1058, 0, 0.4092], ["Ca", "4i", 0.2639, 0, 0.8367], ["Ni", "2a", 0, 0, 0], ["Ni", "4i", 0.4517, 0, 0.1711], ["C", "2b", 0, 0.5, 0], ["C", "4i", 0.3865, 0, 0.3191], ["N", "4i", 0.3028, 0, 0.3826]], "relaxed_in": "r²SCAN", "starting_structure": "a calculated one, made by putting other elements into a structure from the Materials Project or the Crystallography Open Database and relaxing it with the learned potential PET-OMat", "slab": {"atoms": 24, "thickness_A": 16.8, "surface_cell": {"a": 3.7, "b": 6.02, "gamma": 107.9}}}, "values": {"surface_energy_J_per_m2": 0.76, "work_function_eV": 2.28, "tensile_surface_stress_averaged_over_directions_N_per_m": -0.7, "outer_atoms_move_out_from_slab_middle_A": {"Ca": -0.12}}, "ground_state": {"method": "r²SCAN", "program": "dft", "energy_above_hull_meV_per_atom": 72, "magnetic_order": "none"}, "run_times": {"this_property": ["The learned potential PET-OMat, first guess at the structure, which DFT may not use (12 atoms): 10 s on 4 vCPUs (AMD EPYC).", "The learned potential PET-OMat, screening and relaxations of candidate slabs, 3 runs (at most 112 atoms): from 69 s (1 face) to 9.6 min (13 faces) on 16 vCPUs (AMD EPYC), summing to 13 min.", "r²SCAN relaxation in a fixed cell, 3 runs (cell with vacuum): from 25 s (24 atoms, 40 k-points, 7 steps) to 2.4 min (72 atoms, 16 k-points, 6 steps) on 16 vCPUs, summing to 3.8 min.", "r²SCAN single point, 6 runs: from 20 s (24 atoms, 90 k-points, cell with vacuum) to 2.5 min (72 atoms, 30 k-points, cell with vacuum) on 16 vCPUs, summing to 5.8 min.", "Together these used 6.0 vCPU-hours.", "These runs were for 3 cuts of its faces together."]}}